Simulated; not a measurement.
{"formula": "Y2CoRuGa", "space_group": "Imm2", "property": "magnetic moments under pressure", "method": {"name": "r²SCAN, from cells of slightly less and more volume with the shape and atoms relaxed, at 0 K", "program": "dft", "known_error": "In our tests of r²SCAN on three strongly magnetic metals, the net moment's fall with pressure was within 12% of the measured one in two of them, but three times too small in YFe₂, and in 29 crystals whose d ln m/d ln V was 1 or more, another meta-GGA found no magnetic order in half, and typically differed by a factor of two in the rest."}, "notes": ["The remaining notes are on the crystal's structure and ground state.", "r²SCAN puts the magnetic metals Cr, Fe and Co too low in energy beside many of their compounds, so one that has been made can seem unstable, most of all where that element is among its competing phases.", "r²SCAN can give a metal moments that are too large, or that the real one lacks, and can choose the wrong order."], "structure": {"cell": {"a": 4.235, "b": 8.664, "c": 5.304}, "sites": [["Y", "4d", 0, 0.3027, 0], ["Co", "2a", 0, 0, 0.2533], ["Ru", "2a", 0, 0, 0.7138], ["Ga", "2b", 0, 0.5, 0.5002]], "relaxed_in": "r²SCAN", "starting_structure": "a calculated one from the Open Quantum Materials Database"}, "values": {"log_moment_slope_with_log_volume": 2.37, "hydrostatic_bulk_modulus_GPa": 92.5}, "ground_state": {"method": "r²SCAN", "program": "dft", "energy_above_hull_meV_per_atom": 50, "magnetic_order": "ferromagnetic"}, "notes_on_the_results": {"notes": ["With 2% less and more volume (steps of 0.02 in ln V), and the shape and atoms relaxed, in the same magnetic order, the pressure changes by +1.92 and −1.78 GPa, which is a bulk modulus of 92.5 GPa. Each 1% of volume changes a by 0.35%, b by 0.56% and c by 0.08%.", "The integral of the spin density's size, which is 0.52 μB per atom, changes by −4.94% when squeezed and by +4.55% when stretched, so d ln m/d ln V is 2.37. The net moment changes by −0.076 and +0.059 μB per formula unit."]}, "run_times": {"this_property": ["r²SCAN relaxation in a fixed cell, 8 runs (5 atoms, 864 k-points, spin-polarised): from 17 s (1 step) to 56 s (3 steps) on 16 vCPUs, summing to 4.3 min."]}}